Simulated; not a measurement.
{"formula": "CsTlThCl6", "space_group": "P-31c", "property": "Bader charges", "method": {"name": "r²SCAN+rVV10, with Bader's analysis of the density", "program": "our DFT code", "known_error": "In our tests on over 100 crystals, our DFT code's and VASP's mean charges of an element differed by 0.01 e in the median, and by about 0.3 e at most, in perchlorates, where our DFT code's match a calculation with all the electrons."}, "notes": ["A Bader charge is not an oxidation state: in a salt it's usually smaller, and in an alloy it also counts how the atoms share the space.", "Our own script averages the atoms' charges, and gives any maximum of the density on a bond between two like atoms of a non-metal or metalloid to those atoms.", "The values leave out spin–orbit coupling.", "The remaining notes are on the crystal's structure and ground state.", "Without spin–orbit coupling, the gap in r²SCAN+rVV10 of a halide of Tl or Pb is typically about 10% too narrow.", "With spin–orbit coupling a gap in r²SCAN+rVV10 is usually too narrow, so it needn't be nearer the real one than the gap without."], "values": {"mean_charges_e": {"Cs": 0.89, "Tl": 0.8, "Th": 2.61, "Cl": -0.72}, "mean_basin_volumes_Å3": {"Cs": 40.9, "Tl": 33.8, "Th": 20.1, "Cl": 34.9}}, "structure": {"cell": {"a": 8.313, "c": 10.666}, "sites": [["Cs", "2c", "1/3", "2/3", 0.25], ["Tl", "2b", 0, 0, 0], ["Th", "2d", "2/3", "1/3", 0.25], ["Cl", "12i", 0.0738, 0.39, 0.6095]], "relaxed_in": "r²SCAN+rVV10", "starting_structure": "a calculated one from the Alexandria database"}, "ground_state": {"method": "r²SCAN+rVV10", "program": "our DFT code", "energy_above_hull_meV_per_atom": 89, "magnetic_order": "none"}, "notes_on_the_results": {"notes": ["The basins leave out 5% of the cell, where the density is under 0.001 electrons per bohr³."]}, "run_times": {"this_property": ["Our DFT code, r²SCAN+rVV10 single point with Bader charges (18 atoms, 81 k-points): 26 s on 16 vCPUs (Intel Xeon)."]}}